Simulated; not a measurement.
{"formula": "CuTi5S10", "space_group": "P-1", "property": "electric field gradients and quadrupole couplings", "method": {"name": "r²SCAN", "program": "dft", "known_error": "In our tests on 74 crystals, 83 quadrupole couplings of various elements lay typically 10% from the measured ones, and within 25% four times in five, though small ones can be far off."}, "notes": ["The gradients are for atoms at rest. Vzz is the tensor's principal value of largest size. A coupling is the size of eQVzz/h, for the isotope's tabulated quadrupole moment Q (Stone, IAEA, INDC(NDS)-0833, 2021). A site's number counts its element's sites in the structure's order."], "structure": {"cell": {"a": 5.919, "b": 6.772, "c": 8.305, "alpha": 107.2, "beta": 110.76, "gamma": 90.09}, "sites": [["Cu", "1a", 0, 0, 0], ["Ti", "1e", 0.5, 0.5, 0], ["Ti", "2i", 0.0979, 0.6952, 0.2068], ["Ti", "2i", 0.306, 0.1008, 0.601], ["S", "2i", 0.0152, 0.9549, 0.6967], ["S", "2i", 0.1888, 0.4457, 0.7026], ["S", "2i", 0.2145, 0.3517, 0.0967], ["S", "2i", 0.3816, 0.8445, 0.102], ["S", "2i", 0.4155, 0.7546, 0.4989]], "relaxed_in": "r²SCAN", "starting_structure": "a calculated one from the Materials Project"}, "values": {"sites": {"Cu": {"Vzz_1e21_V_per_m2": 1.07, "asymmetry": 0.05, "Vzz_axis": "at 54° to its shortest bond (to S)", "isotope": "63Cu", "quadrupole_coupling_size_MHz": 5.7, "highest_NQR_line_MHz": 2.85}, "Ti1": {"Vzz_1e21_V_per_m2": -2.06, "asymmetry": 0.4, "isotope": "49Ti", "quadrupole_coupling_size_MHz": 12.3, "highest_NQR_line_MHz": 2.6}, "Ti2": {"Vzz_1e21_V_per_m2": -1.81, "asymmetry": 0.22, "isotope": "49Ti", "quadrupole_coupling_size_MHz": 10.8, "highest_NQR_line_MHz": 2.3}, "Ti3": {"Vzz_1e21_V_per_m2": -1.99, "asymmetry": 0.26, "isotope": "49Ti", "quadrupole_coupling_size_MHz": 11.9, "highest_NQR_line_MHz": 2.53}, "S1": {"Vzz_1e21_V_per_m2": 3.32, "asymmetry": 0.2, "isotope": "33S", "quadrupole_coupling_size_MHz": 5.57, "highest_NQR_line_MHz": 2.8}, "S2": {"Vzz_1e21_V_per_m2": -1.34, "asymmetry": 0.53, "isotope": "33S", "quadrupole_coupling_size_MHz": 2.25, "highest_NQR_line_MHz": 1.18}, "S3": {"Vzz_1e21_V_per_m2": 3.29, "asymmetry": 0.01, "isotope": "33S", "quadrupole_coupling_size_MHz": 5.52, "highest_NQR_line_MHz": 2.76}, "S4": {"Vzz_1e21_V_per_m2": 3.15, "asymmetry": 0.11, "isotope": "33S", "quadrupole_coupling_size_MHz": 5.29, "highest_NQR_line_MHz": 2.65}, "S5": {"Vzz_1e21_V_per_m2": -1.24, "asymmetry": 0.37, "isotope": "33S", "quadrupole_coupling_size_MHz": 2.08, "highest_NQR_line_MHz": 1.06}}}, "ground_state": {"method": "r²SCAN", "program": "dft", "energy_above_hull_meV_per_atom": 18, "magnetic_order": "none"}, "notes_on_the_results": {"notes": ["By Löwdin's projections, Cu's d orbitals hold 9.69 electrons, and dxy + dx²−y² − (dxz + dyz)/2 − dz² is +0.04, with z along the axis of Vzz. These counts move charge from anions to cations, so they compare only between sites with like neighbours, and to about 0.03 electron. A positive imbalance makes Vzz more positive, but uneven p orbitals, which aren't counted, often outweigh it.", "At Ti1, Ti2, Ti3, S1, S2, S3, S4 and S5, a coarser mesh of k-points may change the gradient by up to a quarter, or by 0.04 × 10²¹ V/m² where it is small."]}, "run_times": {"this_property": ["r²SCAN single point with electric field gradients, 2 runs (16 atoms): 22 s (330 k-points) and 46 s (720 k-points) on 16 vCPUs (AMD EPYC).", "r²SCAN single point (16 atoms, 784 k-points): 90 s on 16 vCPUs (AMD EPYC).", "Together these used 42 vCPU-minutes."]}}